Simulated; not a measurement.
{"formula": "MnFe", "space_group": "P4/mmm", "property": "Bader charges", "method": {"name": "r²SCAN, with Bader's analysis of the density", "program": "our DFT code", "known_error": "In our tests on over 100 crystals, our DFT code's and VASP's mean charges of an element differed by 0.01 e in the median, and by about 0.3 e at most, in perchlorates, where our DFT code's match a calculation with all the electrons."}, "notes": ["A Bader charge is not an oxidation state: in a salt it's usually smaller, and in an alloy it also counts how the atoms share the space.", "Our own script averages the atoms' charges, and gives any maximum of the density on a bond between two like atoms of a non-metal or metalloid to those atoms.", "Electrons between the atoms, as in an electride, count as an atom's unless the density has a maximum there.", "The remaining notes are on the crystal's structure and ground state.", "r²SCAN puts the magnetic metals Cr, Fe and Co too low in energy beside many of their compounds, so one that has been made can seem unstable, most of all where that element is among its competing phases.", "r²SCAN can give a metal moments that are too large, or that the real one lacks, and can choose the wrong order.", "r²SCAN's large moments on Mn made several metals' volumes over 5% too large in our tests."], "structure": {"cell": {"a": 2.505, "c": 4.043}, "sites": [["Mn", "1a", 0, 0, 0], ["Fe", "1d", 0.5, 0.5, 0.5]], "relaxed_in": "r²SCAN", "starting_structure": "a calculated one from the Alexandria database"}, "values": {"mean_charges_e": {"Mn": 0.17, "Fe": -0.17}, "mean_basin_volumes_Å3": {"Mn": 12.4, "Fe": 13.0}}, "ground_state": {"method": "r²SCAN", "program": "our DFT code", "energy_above_hull_meV_per_atom": 62, "magnetic_order": "ferrimagnetic"}, "run_times": {"this_property": ["Our DFT code, r²SCAN single point with Bader charges (8 atoms, 1,944 k-points, spin-polarised): 54 s on 16 vCPUs (AMD EPYC)."]}}